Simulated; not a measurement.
{"formula": "Ca4Pd2Au3", "space_group": "P-3m1", "property": "electric field gradients and quadrupole couplings", "method": {"name": "r²SCAN", "program": "our DFT code", "known_error": "These runs use's own PAW data, which differ from the ground state's."}, "notes": ["The gradients are for atoms at rest. Vzz is the tensor's principal value of largest size. A coupling is the size of eQVzz/h, for the isotope's tabulated quadrupole moment Q (Stone, IAEA, INDC(NDS)-0833, 2021). A site's number counts its element's sites in the structure's order.", "Spin–orbit coupling is left out, which can move the gradients at and beside Au. In our tests it moved some heavy elements' by next to nothing, and Bi's in Bi₂Se₃ by over half."], "caution": "Some of these results are doubtful; see the notes after them.", "structure": {"cell": {"a": 4.877, "c": 9.62}, "sites": [["Ca", "2c", 0, 0, 0.3322], ["Ca", "2d", "1/3", "2/3", 0.1133], ["Pd", "2d", "1/3", "2/3", 0.7938], ["Au", "1a", 0, 0, 0], ["Au", "2d", "1/3", "2/3", 0.4969]], "relaxed_in": "r²SCAN", "starting_structure": "a calculated one from the Alexandria database"}, "values": {"sites": {"Ca1": {"Vzz_1e21_V_per_m2": 1.17, "asymmetry": 0.0, "isotope": "43Ca", "quadrupole_coupling_size_MHz": 1.16, "highest_NQR_line_MHz": 0.248}, "Ca2": {"Vzz_1e21_V_per_m2": 1.28, "asymmetry": 0.0, "isotope": "43Ca", "quadrupole_coupling_size_MHz": 1.26, "highest_NQR_line_MHz": 0.27}, "Pd": {"Vzz_1e21_V_per_m2": -7.07, "asymmetry": 0.0, "isotope": "105Pd", "quadrupole_coupling_size_MHz": 113, "highest_NQR_line_MHz": 33.8}, "Au1": {"Vzz_1e21_V_per_m2": -10.4, "asymmetry": 0.0, "Vzz_axis": "along c (towards a neighbouring Ca)", "isotope": "197Au", "quadrupole_coupling_size_MHz": 137, "highest_NQR_line_MHz": 68.5}, "Au2": {"Vzz_1e21_V_per_m2": 6.42, "asymmetry": 0.0, "Vzz_axis": "along c (towards a neighbouring Pd)", "isotope": "197Au", "quadrupole_coupling_size_MHz": 84.9, "highest_NQR_line_MHz": 42.4}}}, "ground_state": {"method": "r²SCAN", "program": "our DFT code", "energy_above_hull_meV_per_atom": 113, "magnetic_order": "none"}, "notes_on_the_results": {"notes": ["By Löwdin's projections in our DFT code, Au1's d orbitals hold 9.68 electrons, and dxy + dx²−y² − (dxz + dyz)/2 − dz² is 0.00, with z along the axis of Vzz; Au2's d orbitals hold 9.73 electrons, and dxy + dx²−y² − (dxz + dyz)/2 − dz² is −0.01, with z along the axis of Vzz. These counts move charge from anions to cations, so they compare only between sites with like neighbours, and to about 0.03 electron. A positive imbalance makes Vzz more positive, but uneven p orbitals, which aren't counted, often outweigh it.", "The gradient at Pd is what is left of large parts that cancel. In our repeats of gradients over 0.3 × 10²¹ V/m² that passed our other checks, our DFT code's and VASP's sizes differed by over a quarter at 3 of 36 sites of Pd.", "The gradient at Au1 and Au2 is less sure than the known error says. Those of linear gold(I) were 11 to 38% too small, and those of square-planar gold(III) up to 1.9 mm/s off, most of all where the measured one is near zero.", "At Ca1, Ca2 and Pd, a coarser mesh of k-points may change the gradient by up to a quarter, or by 0.04 × 10²¹ V/m² where it is small."]}, "run_times": {"this_property": ["Our DFT code, r²SCAN single point with electric field gradients (9 atoms, 2,601 k-points): 3.9 min on 4 vCPUs (Intel Xeon).", "Our DFT code, r²SCAN single point with electric field gradients on a coarser k-mesh as a check (9 atoms, 1,125 k-points): 2.1 min on 4 vCPUs (Intel Xeon).", "Our DFT code, r²SCAN single point (9 atoms, 500 k-points): 33 s on 4 vCPUs (Intel Xeon).", "Together these used 26 vCPU-minutes."]}}